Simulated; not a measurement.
{"reaction": "[Pb(C₂HO₄)(H₂O)₂]⁺ + H₂O ⇌ [Pb(C₂O₄)(H₂O)₃] + H⁺", "what": "Loss of a proton from Pb(II) with 1 × oxalate, at a net charge of +1", "ligand": {"name": "oxalate", "as_a_neutral_molecule": "C₂H₂O₄", "SMILES_without_its_movable_protons,_and_with_its_donors_numbered": "[O-:1]C(=[O:2])C([O-:3])=[O:4]"}, "about": "An equilibrium in water at 25 °C and infinite dilution, of the sort that decides what wet etches, cleans and polishes dissolve and keep in solution. A complex here has one central atom, and is given in its lowest form found, with whatever number of bound waters that has. Ions and ligands are crossed to fill series, so many of these species would really precipitate, polymerise or react further, or form too slowly to be seen, and none of that is considered.", "series": ["Loss of a proton from M(II) with 1 × oxalate, at a net charge of +1", "Loss of a proton from Pb(II) with 1 × L, at a net charge of +1", "Loss of a proton from Pb(II) with n × oxalate, at a net charge of +3 − 2n", "Loss of a proton from Pb(II) with 1 × oxalate, at a net charge of q"], "method": {"solvent": "There are two models of the water, both inside a continuum. The fuller one gives each solute 12 explicit outer waters, beyond any that are bound to its centre. The other has no outer waters. The continuum has no hydrogen bonds, and hydrates small or highly charged ions too weakly, so without outer waters a reaction that neutralises charge is often too favourable by many powers of ten.", "structures": "The learned potential OrbMol-v2, with a cheap continuum and corrections from DFT, searched the number of bound waters, the donors, the protons' places, the shape and the conformation. The lowest forms were then relaxed in B3LYP-D4 by PySCF, in C-PCM water with SMD's radii, with def2-SVP on H to F, def2-TZVP on heavier atoms (less the main groups' f functions), and diffuse functions on N, chalcogens and halogens. They were ranked by their free energy in ωB97M-V, the main method, less 8 kJ/mol for each bound water, which is our estimate of its gain from outer waters. The lowest was given outer waters, as were any close second and any likely form with one or two more bound waters, which may last only among outer ones. The lowest of those was then taken, by that method and the potential's vibrations, or by DFT's own where those were in doubt. It's used in every method. The model with no outer waters uses the form from which that cluster was begun, which needn't be its own lowest. Except under its clusters, a species is described below as it is with no outer waters.", "outer_waters": "The learned potential searched about 250 arrangements of the outer waters on that form, and B3LYP-D4 relaxed the whole of the likeliest cluster in which the solute keeps its protons and ligands. Its vibrations are from one-sided differences of DFT's forces, less the potential's estimate of their anharmonic error. A solute X has the chemical potential of X(H₂O)₁₂, less that of (H₂O)₁₂ at a twelfth of the liquid's concentration. One minimum so stands for the liquid's many arrangements. Bound waters may come off as it relaxes, which leaves more than 12 outer ones, and those further ones are subtracted at water's own chemical potential. The solute's conformation isn't searched again among the waters, so it may keep an inner hydrogen bond that they would really open. A free ligand, or an ion with only water's ligands, usually has the mean of two or three independent searches. Any CCSD(T) value with outer waters is ωB97M-V's, plus what CCSD(T) changes in the reaction without them, in which each proton is for this counted as H₃O⁺ less H₂O. There is none if a species has another form among the waters.", "free_energies": "All methods share the terms for nuclear motion: a rigid rotor with B3LYP-D4's unscaled harmonic vibrations, from differences of its forces, with Grimme's free-rotor entropy for modes under about 100 cm⁻¹. Small imaginary wavenumbers, which waters' nearly free turns often give, count as real. The terms include the spin's multiplicity and the symmetry number, which for a complex and its clusters is that of its donors on the nearest ideal polyhedron, halved if it's chiral and its ligand isn't. A linear complex has the whole molecule's, if that is larger. Other forms, conformers and orbital degeneracy aren't counted. Solutes are at 1 mol/L, and water is the pure liquid.", "energies": "Final energies are single points by PySCF, in the def2-TZVPD basis with density fitting, in SMD's continuum of water at 25 °C, with SMD18's radii for Br and I and at least 2 Å for each metal. Elements past Kr have def2's scalar-relativistic core potentials, and there is no other relativity, no spin–orbit coupling and no counterpoise correction. The second continuum is C-PCM, with 1.2 times the van der Waals radii (1.32 Å for H, and at least 2.4 Å for metals) and no surface tensions. The values in a vacuum are on the same structures. There most ions with two or more negative charges don't bind their last electrons, which only the basis holds in. CCSD(T) is a composite estimate of its basis limit in a vacuum, with ωB97M-V's solvation energy added: Hartree–Fock in quadruple zeta, MP2's correlation extrapolated from triple and quadruple zeta (both by PySCF), and Psi4's DLPNO-CCSD(T) less its local MP2 in triple zeta, with its normal cut-offs, but for a tight one on pairs and looser ones on triples. The bases are jun-cc-pV(n+d)Z for H, B to F and Al to Cl, cc-pwCVnZ for the d block, and aug-cc-pwCVnZ less its highest diffuse shell for the heavier p block, with core potentials from Cu on. The d block's outer cores and the heavier p block's d shells are correlated, and other cores are frozen. On 14 small reactions of ours, the local approximation was 0.014 eV (0.6% of their mean size) from canonical CCSD(T) on average, and at most 0.04 eV (3%), and bound every complex a little too weakly.", "water": "With outer waters, a water molecule's chemical potential is the step from (H₂O)₁₂ to (H₂O)₁₃, by the means of about 16 searches of each. Without them, it's that of one molecule in the continuum, at 55.34 mol/L.", "protons": "With outer waters, the proton's chemical potential is calculated, as the step from (H₂O)₁₂ to H⁺(H₂O)₁₂. Without them it isn't calculated: its hydration free energy is −1112.5 kJ/mol, which Tissandier and colleagues derived from measurements (as given by Kelly, Cramer and Truhlar, J. Phys. Chem. B 111, 408).", "properties": "Charges, spins and Wiberg's bond orders are of ωB97M-V's orbitals in SMD, in intrinsic atomic orbitals that are built on the free atoms' Hartree–Fock orbitals. The frontier levels are that calculation's too, where the lowest empty one is often a diffuse state, and the dipole is about the centre of mass.", "tests": "Of 464 species that were searched again with twice the starts, 13 came out over 14 kJ/mol lower with outer waters, which is 2.5 powers of ten in a constant, and 13 as much higher. The largest fall was 25 kJ/mol. Of 925 searches of outer waters on ions that had several, 1 ended over 25 kJ/mol above their middle one, or the lower of two. Such a stray is left out, but wouldn't be noticed in a complex with a ligand, which nearly always has only one. In 189 reactions with no outer waters, ωB97M-V/def2-QZVPPD was 2.9 kJ/mol from the main method on average (4.2% of their free energies' mean size). In 189 reactions with no outer waters, ωB97M-V by Psi4 was 0.9 kJ/mol from the main method on average (1.3% of their free energies' mean size).", "runs": "The runs below include those on rival forms, whose warnings needn't apply to the forms that are used."}, "results": [{"model": "with 12 outer waters", "equation": "[Pb(C₂HO₄)(H₂O)₂]⁺ + H₂O ⇌ [Pb(C₂O₄)(H₂O)₃] + H⁺", "known_error": "Against 183 pKa values of complexes and oxoacids that were measured, or follow from measured constants, ωB97M-V's values with 12 outer waters were 1.6 powers of ten off on average (26% of their mean size), with a mean error of −0.3. The other methods' average misses were: PBE0-D3(BJ) 2.2, r²SCAN-D4 2.6, CCSD(T) 2.1 (on 81). Between like-charged cases that differ only in the ion or the ligand, the 1548 changes were off by 55% of their measured mean size, and 90% of the 1221 of a power of ten or more had the right sign. Within one oxidation state, the 563 changes were off by 80% of their measured mean size, and 85% of the 362 of a power of ten or more had the right sign. The check of ωB97M-V, whose marks were 2 powers of ten, 50% and 85%, was missed. For the 50 with this case's charges, the mean error was −0.1, with a standard deviation of 2.5. For the 4 with this ion, the mean error was −1.1. Too few have this ligand to give an error for those.", "scatter": "Independent searches of one solute's outer waters scatter by about 6 kJ/mol, which here is a standard deviation of about 1.4 in the value.", "pKa": {"ωB97M-V": -0.9, "PBE0-D3(BJ)": -1.3, "r²SCAN-D4": -1.8}, "agreement": "The 3 methods agree in sign, and span 0.9. They share the structures and the model of the water, whose errors aren't in that spread."}, {"model": "with no outer waters", "equation": "[Pb(C₂HO₄)(H₂O)₂]⁺ ⇌ [Pb(C₂O₄)(H₂O)₂] + H⁺", "known_error": "Against 184 pKa values of complexes and oxoacids that were measured, or follow from measured constants, ωB97M-V's values with no outer waters were 3.7 powers of ten off on average (61% of their mean size), with a mean error of −1.6. The other methods' average misses were: PBE0-D3(BJ) 3.7, r²SCAN-D4 3.6, LC-ωPBE-D3(BJ) 3.8, CCSD(T) 4.3 (on 98). Between like-charged cases that differ only in the ion or the ligand, the 1583 changes were off by 91% of their measured mean size, and 87% of the 1256 of a power of ten or more had the right sign. Within one oxidation state, the 564 changes were off by 118% of their measured mean size, and 85% of the 363 of a power of ten or more had the right sign. The check of ωB97M-V, whose marks were 2 powers of ten, 50% and 85%, was missed. For the 50 with this case's charges, the mean error was −2.6, with a standard deviation of 3.1. For the 4 with this ion, the mean error was −1.7. Too few have this ligand to give an error for those.", "pKa": {"ωB97M-V": -2.2, "PBE0-D3(BJ)": 0.3, "r²SCAN-D4": -0.9, "LC-ωPBE-D3(BJ)": 0.3, "CCSD(T)": -1.2}, "agreement": "The 5 methods differ in sign, and span 2.5, or 114% of ωB97M-V's value. They share the structures and the model of the water, whose errors aren't in that spread.", "in_another_continuum": {"ωB97M-V in C-PCM": -4.0}}], "free_energy's_parts_kJ_per_mol": {"ωB97M-V energy in a vacuum": 1040.5, "ωB97M-V SMD solvation": 114.0, "the protons' cited hydration": -1112.5, "B3LYP-D4 nuclear motion, with spin and symmetry": -54.5, "total with no outer waters": -12.6, "ωB97M-V change to the model with outer waters": 7.3, "total with 12 outer waters": -5.3}, "species": [{"species": "[Pb(C₂HO₄)(H₂O)₂]⁺", "spin": "singlet", "coordination_number": 4, "shape": "distorted seesaw", "bonds_to_the_centre": [{"donor": "carboxyl O of C₂HO₄", "B3LYP-D4_lengths_Å": [2.397, 2.627], "ωB97M-V_bond_orders": [0.33, 0.18]}, {"donor": "H₂O", "B3LYP-D4_lengths_Å": [2.481, 2.546], "ωB97M-V_bond_orders": [0.27, 0.24]}], "ωB97M-V_charges_e": {"Pb": 1.43, "C₂HO₄": -0.7, "H₂O, on average": 0.14}, "the_ligands'_movable_protons_are_on": {"carboxyl O": 1}, "most_positive_proton": {"on": "O", "ωB97M-V_charge_e": 0.439, "B3LYP-D4_bond_length_Å": 0.983}, "ωB97M-V_levels_eV": {"highest filled": -10.495, "lowest empty": 0.271}, "ωB97M-V_dipole_D": 10.98, "ωB97M-V_SMD_solvation_energy_kJ_per_mol": -393.8, "CCSD_T1_diagnostic": 0.0159, "B3LYP-D4_zero_point_energy_kJ_per_mol": 223.4, "symmetry_number": 0.5, "searched": {"relaxations by the learned potential": 220, "constitutions ranked by DFT": 32, "forms that DFT began to relax": 9}, "other_forms": [{"form": "[Pb(C₂HO₄)(H₂O)₄]⁺", "spin": "singlet", "shape": "square pyramidal", "donors": {"carboxyl O of C₂HO₄": 1, "H₂O": 4}, "the_ligands'_movable_protons_are_on": {"carboxyl O": 1}, "free_energy_above_it_with_no_outer_waters_kJ_per_mol": {"ωB97M-V": 18.3, "PBE0-D3(BJ)": 15.9, "r²SCAN-D4": 11.8, "LC-ωPBE-D3(BJ)": 23.3}}, {"form": "[Pb(C₂HO₄)(H₂O)₃]⁺", "spin": "singlet", "shape": "square pyramidal", "donors": {"carboxyl O of C₂HO₄": 2, "H₂O": 3}, "the_ligands'_movable_protons_are_on": {"carboxyl O": 1}, "free_energy_above_it_with_no_outer_waters_kJ_per_mol": {"ωB97M-V": 14.4, "PBE0-D3(BJ)": 14.0, "r²SCAN-D4": 11.2, "LC-ωPBE-D3(BJ)": 15.9}}], "B3LYP-D4_harmonic_wavenumbers_cm⁻¹": "73i 51 54 61 78 100 118 127 132 178 220 238 280 381 406 457 466 479 508 573 666 729 846 872 1209 1322 1440 1566 1573 1686 1766 3575 3738 3740 3817 3819", "B3LYP-D4_atoms_Å": "Pb 0.000 0.000 0.000; O -1.215 2.090 1.028; C -0.450 3.015 1.245; O -0.856 4.160 1.735; C 1.081 2.921 0.961; O 1.748 3.925 1.232; O 1.483 1.820 0.482; O -0.638 1.431 -1.923; O 1.851 -0.370 -1.709; H -0.914 0.926 -2.707; H 2.383 -1.156 -1.500; H 2.481 0.371 -1.695; H -1.392 2.006 -1.707; H -0.076 4.751 1.829", "forms_compared_with_outer_waters": {"about": "Each is from its own search, and as DFT left it. Their free energies are by ωB97M-V and the learned potential's vibrations, and are unsure by about 10 kJ/mol. ", "forms": [{"form": "[Pb(C₂HO₄)(H₂O)₂]⁺", "spin": "singlet", "shape": "pyramidal, with the ion at the apex", "donors": {"carboxyl O of C₂HO₄": 2, "H₂O": 2}, "the_ligands'_movable_protons_are_on": {"carboxyl O": 1}, "free_energy_kJ_per_mol": 0}, {"form": "[Pb(C₂HO₄)(H₂O)₅]⁺", "spin": "singlet", "shape": "octahedral", "donors": {"carboxyl O of C₂HO₄": 1, "H₂O": 5}, "the_ligands'_movable_protons_are_on": {"carboxyl O": 1}, "free_energy_kJ_per_mol": 14}, {"form": "[Pb(C₂HO₄)(H₂O)₆]⁺", "spin": "singlet", "shape": "pentagonal bipyramidal", "donors": {"carboxyl O of C₂HO₄": 1, "H₂O": 6}, "the_ligands'_movable_protons_are_on": {"carboxyl O": 1}, "free_energy_kJ_per_mol": 16}]}, "its_clusters_with_outer_waters": [{"hydrogen_bonds_given_to_the_outer_waters": 5, "hydrogen_bonds_taken_from_them": 5, "ωB97M-V_charge_on_them_e": 0.22, "B3LYP-D4_bonds_to_the_centre_Å": {"carboxyl O of C₂HO₄": [2.404, 2.657], "H₂O": [2.44, 2.462]}, "ωB97M-V_chemical_potential_less_that_with_no_outer_waters_kJ_per_mol": -7.1}], "the_first_cluster's_B3LYP-D4_atoms_Å": "Pb 0.000 0.000 0.000; O -0.449 2.549 0.601; C 0.536 3.287 0.588; O 0.413 4.569 0.719; C 1.951 2.635 0.431; O 2.966 3.354 0.403; O 1.939 1.379 0.345; O -0.789 1.055 -2.053; O 1.773 -0.783 -1.517; H -0.705 0.455 -2.846; H 1.466 -1.505 -2.130; H 2.108 -0.035 -2.089; H -1.757 1.302 -1.981; H 1.272 5.133 0.677; O 2.068 0.097 -5.289; H 1.133 -0.056 -5.031; H 2.452 0.547 -4.503; O -3.346 1.789 -1.837; H -3.934 1.049 -1.621; H -3.347 2.366 -1.031; O 2.945 -2.486 -5.042; H 2.850 -2.936 -5.895; H 2.686 -1.543 -5.214; O 2.814 1.284 -2.908; H 3.601 1.474 -2.342; H 2.190 2.037 -2.763; O 0.088 -5.127 -2.331; H 0.254 -5.262 -1.384; H -0.865 -5.275 -2.433; O 4.835 1.687 -1.051; H 4.702 0.783 -0.682; H 4.310 2.272 -0.467; O 0.904 -2.659 -3.232; H 0.618 -3.550 -2.919; H 1.629 -2.785 -3.892; O 0.903 3.178 -2.424; H 0.203 2.489 -2.320; H 0.632 3.709 -3.187; O -0.458 -0.544 -4.187; H -1.244 -0.749 -4.716; H -0.106 -1.413 -3.863; O -3.099 3.339 0.392; H -3.175 4.289 0.216; H -2.139 3.179 0.531; O 2.539 6.003 0.645; H 3.059 5.187 0.478; H 2.598 6.524 -0.172; O 4.235 -0.922 -0.188; H 3.365 -1.003 -0.642; H 4.796 -1.597 -0.599"}, {"species": "[Pb(C₂O₄)(H₂O)₂]", "spin": "singlet", "coordination_number": 4, "shape": "distorted seesaw", "bonds_to_the_centre": [{"donor": "carboxyl O of C₂O₄", "B3LYP-D4_lengths_Å": [2.362, 2.417], "ωB97M-V_bond_orders": [0.35, 0.31]}, {"donor": "H₂O", "B3LYP-D4_lengths_Å": [2.503, 2.648], "ωB97M-V_bond_orders": [0.26, 0.19]}], "ωB97M-V_charges_e": {"Pb": 1.36, "C₂O₄": -1.6, "H₂O, on average": 0.12}, "most_positive_proton": {"on": "O", "ωB97M-V_charge_e": 0.43, "B3LYP-D4_bond_length_Å": 0.972}, "ωB97M-V_levels_eV": {"highest filled": -9.737, "lowest empty": 0.544}, "ωB97M-V_dipole_D": 24.29, "ωB97M-V_SMD_solvation_energy_kJ_per_mol": -279.8, "CCSD_T1_diagnostic": 0.0175, "B3LYP-D4_zero_point_energy_kJ_per_mol": 189.0, "symmetry_number": 0.5, "searched": {"relaxations by the learned potential": 660, "constitutions ranked by DFT": 86, "forms that DFT began to relax": 17}, "other_forms": [{"form": "[Pb(C₂O₄)(H₂O)₃]", "spin": "singlet", "shape": "square pyramidal", "donors": {"carboxyl O of C₂O₄": 2, "H₂O": 3}, "free_energy_above_it_with_no_outer_waters_kJ_per_mol": {"ωB97M-V": 5.2, "PBE0-D3(BJ)": 5.7, "r²SCAN-D4": 3.1, "LC-ωPBE-D3(BJ)": 7.3}}, {"form": "[Pb(C₂O₄)(H₂O)]", "spin": "singlet", "shape": "trigonal pyramidal", "donors": {"carboxyl O of C₂O₄": 2, "H₂O": 1}, "free_energy_above_it_with_no_outer_waters_kJ_per_mol": {"ωB97M-V": -1.2, "PBE0-D3(BJ)": -2.5, "r²SCAN-D4": 1.8, "LC-ωPBE-D3(BJ)": -4.8}}], "B3LYP-D4_harmonic_wavenumbers_cm⁻¹": "20 34 43 53 62 84 100 117 153 187 194 228 332 344 387 390 482 494 495 571 767 858 888 1318 1426 1567 1568 1643 1650 3742 3750 3822 3830", "B3LYP-D4_atoms_Å": "Pb 0.000 0.000 0.000; O 0.205 -2.332 -0.312; C -0.550 -2.929 -1.156; O -0.528 -4.143 -1.391; C -1.578 -2.029 -1.942; O -1.572 -0.784 -1.659; O -2.319 -2.575 -2.771; O 2.526 -0.565 0.561; O 1.284 0.231 -2.136; H 2.613 -1.533 0.536; H 0.734 0.574 -2.860; H 2.036 0.843 -2.071; H 2.742 -0.320 1.475", "forms_compared_with_outer_waters": {"about": "Each is from its own search, and as DFT left it. Their free energies are by ωB97M-V and the learned potential's vibrations, and are unsure by about 10 kJ/mol. ", "forms": [{"form": "[Pb(C₂O₄)(H₂O)₃]", "spin": "singlet", "shape": "square pyramidal", "donors": {"carboxyl O of C₂O₄": 2, "H₂O": 3}, "free_energy_kJ_per_mol": 0}, {"form": "[Pb(C₂O₄)(H₂O)₄]", "spin": "singlet", "shape": "octahedral", "donors": {"carboxyl O of C₂O₄": 2, "H₂O": 4}, "free_energy_kJ_per_mol": 11}]}, "its_clusters_with_outer_waters": [{"its_form_in_this_cluster": {"form": "[Pb(C₂O₄)(H₂O)₃]", "spin": "singlet", "shape": "square pyramidal", "donors": {"carboxyl O of C₂O₄": 2, "H₂O": 3}}, "hydrogen_bonds_given_to_the_outer_waters": 5, "hydrogen_bonds_taken_from_them": 5, "ωB97M-V_charge_on_them_e": 0.0, "B3LYP-D4_bonds_to_the_centre_Å": {"carboxyl O of C₂O₄": [2.417, 2.508], "H₂O": [2.547, 2.572, 2.719]}, "ωB97M-V_chemical_potential_less_that_with_no_outer_waters_kJ_per_mol": -6.9}], "the_first_cluster's_B3LYP-D4_atoms_Å": "Pb 0.000 0.000 0.000; O 1.296 -1.693 -1.138; C 0.841 -2.300 -2.165; O 1.389 -3.260 -2.727; C -0.518 -1.777 -2.743; O -1.152 -0.951 -2.015; O -0.880 -2.199 -3.856; O 2.247 0.103 1.248; O 1.133 1.365 -1.828; H 3.033 -0.071 0.674; H 0.506 2.082 -2.115; H 1.973 1.804 -1.520; H 2.330 1.052 1.494; O -2.508 1.084 -3.267; H -2.499 0.719 -4.180; H -2.095 0.352 -2.751; O 3.464 2.391 -0.931; H 3.183 2.675 -0.036; H 3.917 1.530 -0.775; O 3.575 -4.321 -1.431; H 2.787 -3.988 -1.928; H 3.334 -4.141 -0.502; O -0.723 3.069 -2.793; H -1.417 2.387 -3.000; H -1.140 3.672 -2.159; O -0.284 -2.261 1.483; H 0.616 -2.658 1.464; H -0.439 -2.024 2.411; O 2.331 -3.132 0.909; H 2.098 -2.573 0.127; H 2.957 -2.596 1.419; O 3.872 -1.291 -4.507; H 3.055 -0.738 -4.405; H 4.487 -0.740 -5.014; O 4.496 -0.117 -0.300; H 4.661 -0.835 -0.978; H 5.296 -0.085 0.245; O 2.439 2.861 1.661; H 1.584 3.320 1.696; H 2.962 3.244 2.383; O 4.989 -2.015 -2.104; H 4.544 -2.860 -1.855; H 4.581 -1.755 -2.966; O 1.577 0.148 -4.240; H 1.529 0.876 -4.877; H 1.439 0.573 -3.357; O -2.199 -0.481 -5.573; H -3.019 -0.893 -5.886; H -1.790 -1.150 -4.972"}], "run_times": ["a search by a learned potential (OrbMol-v2, with a cheap continuum), with single points and forces by B3LYP-D4 in C-PCM water in PySCF, 3 runs (22 to 26 atoms): 289 to 493 s each on 16 vCPUs (AMD EPYC, Intel Xeon).", "relaxation of the likeliest forms by B3LYP-D4 in C-PCM water, in PySCF, 4 runs (19 to 26 atoms): 313 to 1,440 s each on 8 vCPUs (AMD EPYC, Intel Xeon).", "a search by a learned potential (OrbMol-v2, with a cheap continuum), with single points by B3LYP-D4 in C-PCM water in PySCF (3 atoms): 18 s on 8 vCPUs (AMD EPYC).", "relaxation of the likeliest forms by B3LYP-D4 in C-PCM water, in PySCF (3 atoms): 17 s on 4 vCPUs (AMD EPYC).", "vibrations by B3LYP-D4 in C-PCM water, in PySCF, 2 runs (3 to 10 atoms): 5 to 216 s each on 4 vCPUs (AMD EPYC).", "def2-TZVPD single points in PySCF, in four functionals in SMD water, and in ωB97M-V also in C-PCM and a vacuum, 12 runs (3 to 23 atoms): 11 to 1,087 s each on 4 vCPUs (AMD EPYC, Intel Xeon).", "vibrations by B3LYP-D4 in C-PCM water, in PySCF, 5 runs (13 to 20 atoms): 175 to 478 s each on 16 vCPUs (AMD EPYC).", "a search for forms with more bound waters by a learned potential (OrbMol-v2, with a cheap continuum), with single points by B3LYP-D4 in C-PCM water in PySCF, 2 runs (22 to 26 atoms): 118 to 174 s each on 8 vCPUs (AMD EPYC).", "a search of outer waters by a learned potential (OrbMol-v2, with a cheap continuum), 6 runs (49 to 62 atoms): 638 to 1,574 s each on 32 vCPUs (AMD EPYC, Intel Xeon).", "relaxation with outer waters by B3LYP-D4 in C-PCM water, in PySCF, 5 runs (49 to 58 atoms): 779 to 1,028 s each on 16 vCPUs (AMD EPYC, Intel Xeon).", "def2-TZVPD single points in PySCF, in three functionals in SMD water, 2 runs (49 to 50 atoms): 945 to 1,247 s each on 16 vCPUs (AMD EPYC, Intel Xeon).", "def2-TZVPD single points in PySCF, in three functionals in SMD water, 4 runs (52 to 62 atoms): 778 to 1,734 s each on 32 vCPUs (AMD EPYC, Intel Xeon).", "relaxation with outer waters by B3LYP-D4 in C-PCM water, in PySCF (62 atoms): 902 s on 32 vCPUs (AMD EPYC).", "vibrations with outer waters by B3LYP-D4 in C-PCM water, in PySCF, 4 runs (49 to 50 atoms): 1,391 to 1,622 s each on 32 vCPUs (AMD EPYC).", "a search by a learned potential (OrbMol-v2, with a cheap continuum), with single points by B3LYP-D4 in C-PCM water in PySCF (19 atoms): 238 s on 16 vCPUs (Intel Xeon)."]}